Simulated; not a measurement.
{"material": "amorphous Ta₆₇Ti₁₃Ge₁₂Hf₈ oxide", "family": "optical oxide films and glasses", "design": {"base": "Ta", "second": "Hf", "second_percent": 8, "third": "Ge", "third_percent": 12, "fourth": "Ti", "fourth_percent": 13}, "nominal_atomic_percent": {"Ge": 3.6, "Hf": 2.4, "O": 70.01, "Ta": 20.09, "Ti": 3.9}, "method": "One cell of this glass, which learned potentials quenched from the melt and DFT then relaxed. One cell's values scatter about the glass's. Springs kept the hot anions from pairing. So fast a quench leaves more disorder than a real glass has, and the composition may really crystallise or unmix. VASP then calculated the cells in r²SCAN+rVV10 at one k-point, without spin. A cell counts as relaxed if no force is over 0.15 eV/Å. A learned potential proposes how the ions follow a strain or a field, and directions in which it slides are pinned. That can leave one cell's modulus a fifth too high. The moduli are Voigt's averages, an upper bound. Neighbours are counted within 1.32 times the cation's usual distance to its three nearest anions, and their means are over the cations. The mean bond length averages each kind of bond's median. The formation energy is from the elements' crystals and molecules, whose runs had their own cutoff and k-meshes, with no correction. The electrons' responses are plain r²SCAN's. The spectrum is of independent electrons on a finer mesh, with the empty bands raised by HSE06's shift. Tauc's line is fitted where α is 30,000 to 200,000 per cm, and no gap is given where it ends well below the cells' lowest transitions. The index is at 633 nm, from ε∞ in a finite field, with that spectrum's dispersion.", "check_against_measurements": {"summary": "Against measurements on dense films and bulk glasses of oxides and oxynitrides, this method's mean error, and its root-mean-square error in a change, were: density 1% low and 5% (45 cases); Young's modulus 18% low and 21% (29 cases); index 1% high and 3% (34 cases); dielectric constant κ 3% low and 37% (76 cases); Tauc gap 13% low and 23% (31 cases, and 1 with no value). Over amorphous materials of all sorts, they were 1% high and 2% for 50 bond lengths, and 1% high and 13% for 53 coordination numbers. No formation energy or thermal conductivity was compared.", "properties": {"density": {"bar": "met", "least_change_taken_as_resolved": "12%"}, "Young's modulus": {"bar": "missed, with an error in a change of 21% (23% among films), against a bar of 11% and 64% for predicting no change", "least_change_taken_as_resolved": "26%"}, "refractive index": {"bar": "missed, with an error in a change of 4.1% among films, against a bar of 3.5% and 19% for predicting no change", "least_change_taken_as_resolved": "7%"}, "dielectric constant κ": {"bar": "missed, with an error in a change of 37% (45% among films), against a bar of 15% and 90% for predicting no change", "least_change_taken_as_resolved": "57%"}, "Tauc gap": {"bar": "missed, with an error in a change of 23%, against a bar of 9% and 39% for predicting no change", "least_change_taken_as_resolved": "26%"}, "mean bond length": {"bar": "missed, with an error in a change of 2.7% among films, against a bar of 2% and 22% for predicting no change", "least_change_taken_as_resolved": "4%"}, "mean coordination number": {"bar": "missed, with an error in a change of 13% (15% among films), against a bar of 10% and 69% for predicting no change", "least_change_taken_as_resolved": "17%"}}}, "atoms_in_the_cell": {"Ge": 4, "Hf": 2, "O": 70, "Ta": 20, "Ti": 4}, "density_g_per_cm3": 6.816, "youngs_modulus_gpa": 88.2, "mean_coordination": 5.567, "mean_bond_length_angstrom": 1.954, "formation_energy_ev_per_atom": -2.931, "bulk_modulus_gpa": 70.351, "shear_modulus_gpa": 34.158, "failures": [], "structure_from_the_learned_potential": {"cubic_cell_side_angstrom": 11.12, "positions_angstrom": {"Ge": [[10.73, 6.083, 8.099], [4.014, 0.291, 6.622], [7.363, 9.8, 2.872], [10.049, 0.001, 2.55]], "Hf": [[6.898, 5.853, 10.38], [10.353, 5.583, 4.643]], "O": [[4.762, 10.082, 5.663], [9.58, 5.942, 6.729], [8.565, 10.542, 1.836], [7.32, 8.116, 2.772], [11.063, 11.082, 8.061], [5.504, 6.317, 4.166], [1.62, 1.355, 10.358], [3.103, 0.085, 0.906], [1.477, 9.082, 1.072], [0.808, 9.776, 5.92], [7.798, 0.952, 9.736], [1.16, 6.201, 7.351], [4.068, 8.687, 0.844], [8.903, 5.224, 0.134], [8.725, 9.93, 8.954], [7.06, 3.654, 10.396], [2.648, 3.491, 0.045], [8.52, 6.135, 4.07], [6.333, 9.901, 10.728], [10.636, 9.693, 3.397], [10.851, 8.421, 8.271], [10.152, 1.66, 6.668], [7.0, 1.701, 1.95], [4.877, 3.387, 1.561], [5.777, 10.342, 2.354], [10.557, 6.645, 9.754], [7.043, 9.062, 7.228], [6.613, 6.193, 1.149], [4.919, 9.446, 8.637], [10.683, 5.475, 2.584], [4.872, 3.759, 4.465], [5.012, 5.007, 10.008], [9.63, 1.226, 3.76], [10.603, 10.107, 10.681], [2.314, 7.767, 3.306], [9.012, 3.708, 5.401], [5.578, 0.68, 7.306], [1.89, 9.799, 9.64], [2.443, 0.09, 7.37], [3.396, 4.68, 6.409], [3.745, 6.064, 1.145], [5.947, 7.286, 9.206], [0.21, 0.506, 1.543], [8.415, 2.873, 8.124], [0.669, 4.379, 5.464], [4.862, 6.854, 6.75], [0.141, 7.336, 4.75], [8.047, 7.814, 10.12], [2.122, 2.233, 2.402], [5.14, 1.192, 0.09], [8.107, 0.546, 6.746], [7.515, 10.266, 4.542], [4.383, 1.393, 2.926], [6.947, 1.888, 4.708], [1.398, 6.349, 0.54], [2.289, 10.421, 3.7], [6.598, 4.645, 6.58], [2.166, 4.519, 9.071], [1.075, 1.44, 4.98], [2.661, 8.447, 7.301], [3.629, 1.516, 5.441], [10.072, 7.724, 0.73], [8.228, 5.254, 8.852], [10.356, 2.023, 9.46], [10.647, 4.305, 8.529], [8.939, 2.483, 0.346], [3.181, 6.99, 9.621], [11.068, 4.046, 10.966], [7.035, 4.262, 2.976], [1.415, 2.632, 7.707]], "Ta": [[9.821, 8.516, 10.017], [1.24, 9.514, 7.895], [1.226, 10.733, 0.123], [7.126, 1.973, 0.084], [6.575, 10.467, 6.195], [6.994, 6.238, 3.005], [9.199, 3.713, 9.972], [10.63, 5.926, 0.792], [0.966, 8.947, 4.271], [4.926, 10.359, 0.728], [2.612, 7.607, 1.489], [5.942, 2.776, 3.208], [1.066, 3.057, 9.722], [4.207, 7.788, 8.235], [5.057, 5.223, 5.686], [9.226, 0.754, 8.429], [3.568, 2.145, 1.127], [3.331, 5.318, 10.563], [2.62, 1.107, 3.875], [8.754, 1.872, 5.258]], "Ti": [[6.824, 9.001, 9.163], [1.697, 4.491, 6.925], [8.309, 4.457, 7.187], [0.823, 1.196, 6.74]]}}, "structure_relaxed_by_dft": {"cubic_cell_side_angstrom": 11.077, "positions_angstrom": {"Ge": [[10.757, 6.16, 8.068], [3.844, 0.429, 6.544], [7.115, 9.912, 2.758], [9.95, 11.058, 2.624]], "Hf": [[6.934, 5.846, 10.352], [10.311, 5.493, 4.589]], "O": [[4.58, 10.208, 5.552], [9.605, 5.965, 6.684], [8.525, 10.451, 1.854], [7.155, 8.202, 2.847], [10.998, 10.976, 7.897], [5.481, 6.393, 4.229], [1.521, 1.271, 10.319], [3.169, 0.03, 0.753], [1.474, 8.998, 1.237], [1.038, 9.372, 5.881], [7.714, 1.04, 9.696], [1.252, 6.246, 7.307], [4.085, 8.524, 0.758], [8.925, 5.211, 0.077], [8.723, 9.898, 8.861], [7.07, 3.707, 10.314], [2.794, 3.343, 11.047], [8.497, 6.188, 4.067], [6.804, 9.834, 10.896], [10.589, 9.739, 3.573], [10.794, 8.301, 8.206], [10.018, 1.66, 6.663], [7.052, 1.625, 2.041], [5.227, 3.142, 1.219], [5.599, 10.321, 2.023], [10.728, 6.605, 9.793], [6.59, 9.122, 7.332], [6.679, 6.249, 1.149], [4.875, 9.507, 9.379], [10.617, 5.256, 2.566], [4.763, 3.867, 4.303], [5.038, 5.033, 9.921], [9.476, 1.263, 3.766], [10.501, 10.092, 10.714], [2.536, 7.702, 3.354], [8.969, 3.743, 5.353], [5.378, 0.75, 7.32], [1.734, 9.663, 9.683], [2.299, 0.179, 7.342], [3.388, 4.528, 6.413], [3.813, 5.92, 1.192], [6.023, 7.334, 9.239], [0.194, 0.466, 1.625], [8.363, 2.934, 8.043], [0.671, 4.324, 5.469], [4.704, 6.743, 6.898], [0.184, 7.213, 4.474], [8.167, 7.729, 10.039], [2.122, 2.181, 2.229], [5.191, 1.051, 10.953], [7.944, 0.571, 6.743], [7.228, 10.348, 4.468], [4.349, 1.495, 2.887], [6.805, 1.982, 4.76], [1.476, 6.235, 0.599], [2.289, 10.439, 3.611], [6.558, 4.647, 6.499], [2.153, 4.505, 9.078], [0.928, 1.337, 4.911], [2.978, 8.793, 7.488], [3.474, 1.677, 5.384], [10.107, 7.63, 0.799], [8.23, 5.315, 8.779], [10.293, 1.993, 9.377], [10.635, 4.34, 8.521], [8.862, 2.482, 0.337], [3.178, 6.934, 9.592], [11.06, 3.951, 10.964], [6.998, 4.318, 2.955], [1.385, 2.648, 7.693]], "Ta": [[9.911, 8.419, 10.066], [1.231, 9.479, 7.853], [1.196, 10.65, 0.213], [6.991, 2.061, 0.199], [6.375, 10.52, 6.172], [6.967, 6.336, 3.034], [9.138, 3.673, 9.894], [10.652, 5.8, 0.797], [1.054, 8.832, 4.132], [4.944, 10.142, 0.226], [2.696, 7.511, 1.521], [5.938, 2.824, 3.2], [1.064, 3.008, 9.69], [4.291, 7.8, 8.394], [4.994, 5.228, 5.67], [9.082, 0.748, 8.417], [3.683, 1.965, 1.055], [3.366, 5.22, 10.554], [2.495, 1.167, 3.803], [8.637, 1.906, 5.274]], "Ti": [[6.968, 9.046, 9.283], [1.693, 4.494, 6.928], [8.275, 4.534, 7.132], [0.736, 1.258, 6.704]]}}, "run_times": ["melt and quench on the learned potential PET-MAD-S 1.6 (with VASP's single points, to correct its pressure), 6 runs (100 atoms): 7,789 to 8,411 s each on 4 vCPUs (AMD EPYC).", "r²SCAN+rVV10 relaxation in VASP, 6 runs (100 atoms): 1,345 to 4,708 s each on 16 vCPUs (AMD EPYC, Intel Xeon).", "r²SCAN response to a field in VASP, 4 runs (100 atoms): 1,199 to 2,959 s each on 16 vCPUs (AMD EPYC, Intel Xeon).", "r²SCAN+rVV10 force constants in VASP, 4 runs (100 atoms): 968 to 1,464 s each on 16 vCPUs (AMD EPYC, Intel Xeon).", "r²SCAN+rVV10 elastic constants in VASP, 6 runs (100 atoms): 1,677 to 2,524 s each on 16 vCPUs (AMD EPYC, Intel Xeon).", "HSE06 levels in VASP, 4 runs (100 atoms): 215 to 334 s each on 16 vCPUs (AMD EPYC).", "r²SCAN optical spectrum in VASP, 4 runs (100 atoms): 557 to 1,112 s each on 16 vCPUs (AMD EPYC, Intel Xeon)."]}